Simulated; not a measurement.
{"formula": "La2Ru3Ge5", "space_group": "Ibam", "property": "Mössbauer parameters", "of": {"nucleus": "99Ru"}, "method": {"name": "r²SCAN", "program": "dft", "known_error": "In our tests its isomer shifts missed 11 measured ones by 0.06 mm/s on average, of a range of 1.9."}, "notes": ["The parameters are for atoms at rest. Velocities are for the γ ray of 89.4 keV. The coupling is eQVzz, for the excited level's tabulated quadrupole moment Q of +231 mb (Stone, IAEA, INDC(NDS)-0833, 2021). A site's number counts its element's sites in the structure's order.", "The isomer shift is against Ru metal, from the density at the nucleus by a straight line that is fitted to the measured shifts of 11 sites. Four of those are complex ions, which we calculated in salts of our own choice. We haven't compared this nucleus's calculated couplings with measured ones."], "caution": "The crystal's structure or ground state is in some doubt; see the notes after the results.", "structure": {"cell": {"a": 10.03, "b": 12.557, "c": 5.929}, "sites": [["La", "8j", 0.2308, 0.3643, 0], ["Ru", "4a", 0, 0, 0.25], ["Ru", "8j", 0.0946, 0.6451, 0], ["Ge", "4b", 0.5, 0, 0.25], ["Ge", "8g", 0, 0.2117, 0.25], ["Ge", "8j", 0.1669, 0.0925, 0]], "relaxed_in": "r²SCAN", "starting_structure": "a calculated one from the Materials Project"}, "values": {"sites": {"Ru1": {"isomer_shift_mm_per_s": -0.52, "quadrupole_coupling_mm_per_s": 0.5, "Vzz_1e21_V_per_m2": 6.4, "asymmetry": 0.41, "Vzz_axis": "along b (towards a neighbouring Ge)"}, "Ru2": {"isomer_shift_mm_per_s": -0.42, "quadrupole_coupling_mm_per_s": -0.33, "Vzz_1e21_V_per_m2": -4.28, "asymmetry": 0.32, "Vzz_axis": "towards a neighbouring Ge"}}, "mean_isomer_shift_mm_per_s": -0.45}, "ground_state": {"method": "r²SCAN", "program": "dft", "energy_above_hull_meV_per_atom": 14, "magnetic_order": "none"}, "notes_on_the_results": {"notes": ["By Löwdin's projections, Ru1's d orbitals hold 7.44 electrons, and dxy + dx²−y² − (dxz + dyz)/2 − dz² is +0.11, with z along the axis of Vzz; Ru2's d orbitals hold 7.49 electrons, and dxy + dx²−y² − (dxz + dyz)/2 − dz² is −0.13, with z along the axis of Vzz. These counts move charge from anions to cations, so they compare only between sites with like neighbours, and to about 0.03 electron. A positive imbalance makes Vzz more positive, but uneven p orbitals, which aren't counted, often outweigh it.", "The remaining notes are on the crystal's structure and ground state.", "Learned potentials relaxed some other structures of this formula and put them higher, and DFT didn't calculate them, so one may still be lower."]}, "run_times": {"this_property": ["r²SCAN single point with electric field gradients, 2 runs (20 atoms): 19 s (288 k-points) and 31 s (540 k-points) on 16 vCPUs (AMD EPYC).", "r²SCAN single point (20 atoms, 288 k-points): 28 s on 16 vCPUs (AMD EPYC).", "Together these used 21 vCPU-minutes."]}}